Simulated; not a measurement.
{"formula": "Y5Ge3", "space_group": "P6_3/mcm", "property": "surface energy and work function", "of": {"face": "(0 0 0 1)", "termination": "half a plane of Y, with Y3Ge3 at 1.61 Å beneath it as cut"}, "method": {"name": "r²SCAN on a slab", "program": "dft", "known_error": "In our r²SCAN tests, work functions were 0.2 eV too low on average and up to 0.7 (37 faces of 16 crystals), and five elements' mean surface energies within 21% of measurement; compounds' are untested."}, "notes": ["The surface stress is rough: in our test on one face of a metal, it went from 0.8 to 1.9 N/m with the mesh and the thickness.", "The cut leaves half of one plane on each side, and a face that ends in a whole plane can have very different values.", "The cut breaks 19.2 Y–Ge (3.07 to 3.46 Å) and 12.8 Y–Y (3.22 to 3.66 Å) bonds per nm², for the two new faces together.", "The slab is bare and stoichiometric. A learned potential (PET-OMat) chose its cut and starting positions, from which r²SCAN relaxed it. A reconstruction may have been missed, and no other thickness was tried."], "values": {"surface_energy_J_per_m2": 1.19, "work_function_eV": 2.34, "tensile_surface_stress_averaged_over_directions_N_per_m": 0.2, "outer_atoms_move_out_from_slab_middle_A": {"Y": -0.16}}, "structure": {"cell": {"a": 8.496, "c": 6.442}, "sites": [["Y", "4d", "1/3", "2/3", 0], ["Y", "6g", 0.2429, 0, 0.25], ["Ge", "6g", 0.6069, 0, 0.25]], "relaxed_in": "r²SCAN", "starting_structure": "a calculated one from the Materials Project", "slab": {"atoms": 32, "thickness_A": 12.9, "surface_cell": {"a": 8.5, "b": 8.5, "gamma": 120.0}}}, "ground_state": {"method": "r²SCAN", "program": "dft", "energy_above_hull_meV_per_atom": 0, "magnetic_order": "none"}, "notes_on_the_results": {"notes": ["Another cut of this face gives 1.2 J/m², as the mean of its two sides."]}, "run_times": {"this_property": ["The learned potential PET-OMat, first guess at the structure, which DFT may not use (16 atoms): 11 s on 4 vCPUs (Intel Xeon).", "The learned potential PET-OMat, screening and relaxations of candidate slabs, 3 runs (at most 112 atoms): from 49 s (1 face) to 4.1 min (12 faces) on 16 vCPUs, summing to 5.8 min.", "r²SCAN relaxation in a fixed cell, 6 runs (cell with vacuum): from 54 s (32 atoms, 25 k-points, 5 steps) to 85 min (96 atoms, 12 k-points, 7 steps) on 16 vCPUs (AMD EPYC), summing to 1.8 h.", "r²SCAN single point, 9 runs: from 18 s (16 atoms, 539 k-points) to 4.9 min (48 atoms, 42 k-points, cell with vacuum) on 16 vCPUs (AMD EPYC), summing to 15 min.", "r²SCAN single point (96 atoms, 24 k-points, cell with vacuum): 6.9 min on 32 vCPUs (AMD EPYC).", "Together these used 38 vCPU-hours.", "These runs were for 6 cuts of its faces together."]}}